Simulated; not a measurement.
{"formula": "C2H5NaO6P2Zn", "space_group": "P2_1/c", "property": "point defect", "of": {"defect": "S on O's site", "site": ["O", "4e", 0.4336, 0.0756, 0.1447]}, "method": {"name": "HSE06 supercell at one k-point, with the atoms held where r²SCAN+rVV10 left them after a search in PBEsol, and corrected for its size", "program": "VASP 6.6.1, with our DFT code for the band gap and the permittivities, and pydefect 0.10.1 for the correction"}, "notes": ["An electron that might trap itself beside it wasn't sought. Only the nearest neighbours are listed, so longer bonds may be left out.", "The remaining notes are on the crystal's structure and ground state.", "The gap in r²SCAN+rVV10 is typically 20 to 30% too narrow, by our tests."], "caution": "Some of these results are doubtful; see the notes after them.", "values": {"host_band_gap_eV": 6.58, "stable_charges": [1, 0], "transition_levels": [{"charges": "+1/0", "above_valence_band_eV": 0.74, "below_conduction_band_eV": 5.83}]}, "structure": {"cell": {"a": 5.235, "b": 16.1, "c": 9.866, "beta": 120.79}, "sites": [["Na", "4e", 0.2431, 0.1501, 0.3197], ["Zn", "4e", 0.4801, 0.6882, 0.3931], ["H", "4e", 0.0944, 0.5623, 0.5933], ["H", "4e", 0.2216, 0.6097, 0.7775], ["H", "4e", 0.2348, 0.5122, 0.9753], ["H", "4e", 0.2665, 0.1233, 0.675], ["H", "4e", 0.3825, 0.093, 0.869], ["C", "4e", 0.2525, 0.6078, 0.6759], ["C", "4e", 0.4265, 0.0842, 0.7727], ["P", "4e", 0.1563, 0.7082, 0.5811], ["P", "4e", 0.3345, 0.5231, 0.2192], ["O", "4e", 0.0152, 0.5382, 0.1723], ["O", "4e", 0.1478, 0.2355, 0.9459], ["O", "4e", 0.1476, 0.7005, 0.4231], ["O", "4e", 0.3802, 0.5425, 0.0753], ["O", "4e", 0.3987, 0.7309, 0.19], ["O", "4e", 0.4336, 0.0756, 0.1447]], "relaxed_in": "r²SCAN+rVV10", "starting_structure": "a measured one from the Crystallography Open Database"}, "ground_state": {"method": "r²SCAN+rVV10", "program": "our DFT code", "energy_above_hull_meV_per_atom": 30, "magnetic_order": "none"}, "notes_on_the_results": {"notes": ["Charges from +2 to −2 were calculated, in a supercell of 136 atoms whose images lie 9.9 Å apart. There, at one mean-value k-point, away from Γ, VASP relaxed 16 defect structures with PBEsol, and then, with r²SCAN+rVV10, the best at each charge that the defect held. A relaxation stops, often at its first step in the second functional, once it is predicted to gain under 4 meV more in the first or 8 meV in the second, and that gain is counted. One that runs out of steps may have up to 50 meV left. The size correction (after Kumagai and Oba) uses a static permittivity of 4.7 to 5.1 by axis. Of three sites it is on the one that is lowest at a charge of 0, by 0.06 and 0.44 eV in PBEsol. Its other charges were started only there, and on another site its levels may differ. Of the six sites that O has, only three were calculated.", "VASP then ran HSE06 on two of the defect's structures and on the perfect cell, with the atoms held. Those are the states that were stable in r²SCAN or might become so, and the hybrid hasn't tested any other charge. The valence-band top is the perfect cell's highest level, moved by r²SCAN's step from its k-point to the true top, and the gap of 6.6 eV is HSE06's by our DFT code.", "As the Fermi level rises through the gap, the defect's charge goes from +1 to 0. (+1/0) lies 0.74 eV above the valence-band top and 5.83 eV below the conduction-band bottom. No negative state was found to be stable in the gap.", "Counting from the valence-band top, the study from r²SCAN+rVV10's energies, in the same gap, has (+1/0) at 0.85 eV.", "At a charge of 0, it has 1 P at 2.00 Å, 1 Zn at 2.28 Å and 1 H at 2.34 Å, where O had 1 P at 1.52 Å and 1 Zn at 1.95 Å, and lies 0.6 Å off the site. At a charge of +1, with one unpaired electron and 71% of the atoms' spin on one S, it has 1 P at 2.07 Å, 1 H at 2.40 Å and 1 Zn at 2.41 Å, where O had 1 P at 1.52 Å, 1 Zn at 1.95 Å and 1 H at 2.56 Å, and lies 0.7 Å off the site, and 2 H atoms have moved 0.6 to 0.8 Å away from the defect's site.", "In the study in r²SCAN, the last hole at a charge of +1 is bound hardly more deeply, if at all, than one that traps itself in the perfect crystal, which gains 1.23 eV with its self-interaction avoided. So it may belong or pass to the host, and that charge may not be stable. HSE06 often makes so wide a gap too narrow, by a few tenths of an eV or, in the widest, by over 2 eV, so levels may lie further from one edge or both than is given, and one just inside the true gap may be missed."], "on_the_method": {"known_error": "This sort of defect wasn't checked systematically, but donors' levels deeper than 0.1 eV were 0.3 eV from measured ones on average, and anion vacancies' 0.5 eV."}}, "run_times": {"this_property": ["Our DFT code, r²SCAN single point, 2 runs (68 atoms): 12 s (12 k-points) and 19 s (56 k-points) on 16 vCPUs (AMD EPYC).", "Our DFT code, r²SCAN single point with band energies, 4 runs (68 atoms): from 13 s (12 k-points, bands at 10 k-points) to 31 s (30 k-points, bands at 4 k-points) on 16 vCPUs, summing to 86 s.", "Our DFT code, HSE06 single point (68 atoms, 8 k-points): 3.2 min on 32 vCPUs (Intel Xeon).", "Our DFT code, r²SCAN DFPT Γ-point phonons, permittivity and Born charges with their ground state (68 atoms, 12 k-points, further k-points of its own for the field's response): 5.5 min on 16 vCPUs (Intel Xeon).", "pydefect, finite-size charge corrections, 14 runs: 2 to 4 s each on 4 vCPUs (AMD EPYC), summing to 42 s.", "Its runs, timed or not, include those on the perfect crystal, and the semilocal search for the defect's structures."]}}